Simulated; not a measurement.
{"formula": "MgI2", "space_group": "P-3m1", "property": "the cohesive energy, and the share of it that comes from correlation", "method": {"name": "AFQMC on cohesion, starting from the crystal as relaxed in r²SCAN+rVV10", "program": "Our DFT code; VASP 6.6.1", "as_run": ["Our DFT code calculated the energy by auxiliary-field quantum Monte Carlo (AFQMC) for the structure that r²SCAN+rVV10 relaxed, in a supercell of 9 atoms at one k-point, with a basis made from PBEsol's orbitals. VASP carried it to the infinite crystal by the random-phase approximation (RPA) on Hartree–Fock orbitals."], "by_quantity": ["cohesive energy: AFQMC"], "in_general": "Auxiliary-field quantum Monte Carlo (AFQMC), without a constraint, in a supercell of up to 168 electrons, carried to the infinite crystal by Hartree–Fock and the random-phase approximation (RPA). It leaves out vibrations and spin–orbit coupling. Our DFT code does the random walk, with harder atomic datasets than a ground state's, at their own cutoff. VASP gives Hartree–Fock and the RPA. Our own scripts choose the supercells, extrapolate in the basis and the k-mesh, and add the parts.", "caveats": ["The error is judged from tests against measurements, the walk's noise and the supercell's shape."]}, "notes": ["Our DFT code calculated the energy by auxiliary-field quantum Monte Carlo (AFQMC) for the structure that r²SCAN+rVV10 relaxed, in a supercell of 9 atoms at one k-point, with a basis made from PBEsol's orbitals. VASP carried it to the infinite crystal by the random-phase approximation (RPA) on Hartree–Fock orbitals.", "All of these leave out spin–orbit coupling, which lowers a free atom of I. That would make a measured cohesive energy lower by up to 0.21 eV per atom, which the error doesn't include.", "The error is judged from tests against measurements, the walk's noise and the supercell's shape. Much of it cancels between two forms of one formula, whose corrections have differed by about 0.02 eV per atom in our runs. The walk had 156 orbitals, and was carried to a complete basis by walking with more for each electron in a cell of 3 atoms."], "caution": "Some of these results are doubtful; see the notes after them.", "values": {"cohesive_energy_by_AFQMC_in_eV_per_atom": 2.74, "correction_by_AFQMC_to_the_cohesive_energy_in_eV_per_atom": -0.06, "share_of_the_cohesive_energy_that_comes_from_correlation_in_%": 36}, "structure": {"cell": {"a": 4.154, "c": 6.881}, "sites": [["Mg", "1a", 0, 0, 0], ["I", "2d", "1/3", "2/3", 0.2425]], "relaxed_in": "r²SCAN+rVV10", "starting_structure": "a measured one from the Crystallography Open Database"}, "notes_on_the_results": {"notes": ["Cohesive energy by AFQMC: 2.74 ± 0.06 eV per atom, from free atoms that are calculated in the same way, without zero-point motion.", "r²SCAN+rVV10 itself gives 2.80 eV per atom, so the correction by AFQMC is −0.06 ± 0.06.", "That correction is under twice its error, so it doesn't quite settle whether the two methods disagree.", "On the same structure, Hartree–Fock gives 1.76 eV per atom, and with the RPA's correlation on its orbitals it gives 2.50. The walk adds 0.24 to that, since the RPA overstates the free atoms' correlation more than the crystal's. So correlation gives 36 ± 1% of the cohesive energy."], "on_the_method": {"uncertainty_of_the_calculation": {"cohesive energy": "0.06 eV per atom"}}}, "run_times": {"this_calculation": ["Our DFT code, PBEsol ground state (3 atoms, 32 k-points): 1 s on 4 vCPUs (AMD EPYC).", "Our DFT code, free-projection AFQMC energy with its PBEsol orbitals, 4 runs (1 k-point): from 12 s (3 atoms, 16 correlated electrons, 52 orbitals, statistical error of 0.7 meV per atom) to 5.3 min (3 atoms, 16 correlated electrons, 184 orbitals, statistical error of 1.1 meV per atom) on 16 vCPUs, summing to 11 min."]}}